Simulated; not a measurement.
{"formula": "BiSbO4", "space_group": "C2/c", "property": "the optical frequencies, with the atoms that move in each", "method": {"name": "lattice dynamics at Γ, starting from the crystal as relaxed in MS2", "program": "VASP 6.6.1", "run_in": "MS2", "as_run": ["VASP calculated the vibrations at Γ from displacements in MS2, for the relaxed crystal."], "in_general": "The harmonic frequencies at the zone centre of the primitive cell are calculated in the ground state's own method and magnetic order, for a metal or an insulator. They leave out the longitudinal shift, anharmonicity and the rest of the zone, so they can't show that a crystal is stable. Against 15 or more crystals' measurements, r²SCAN's and HSE06's highest frequency was typically 2 or 3% off, more if soft. Our DFT code gives the force constants, or VASP the forces on displaced atoms, from which our own scripts take them. The scripts impose the crystal's symmetry and the acoustic sum rule, and find the modes."}, "notes": ["VASP calculated the vibrations at Γ from displacements in MS2, for the relaxed crystal."], "structure": {"cell": {"a": 12.029, "b": 4.923, "c": 5.505, "beta": 105.28}, "sites": [["Bi", "4e", 0, 0.242, 0.25], ["Sb", "4c", 0.25, 0.25, 0], ["O", "8f", 0.0958, 0.0905, 0.9635], ["O", "8f", 0.1851, 0.4574, 0.6786]], "relaxed_in": "MS2", "starting_structure": "a measured one from the Crystallography Open Database"}, "values": {"lowest_optical_vibration_at_Γ_in_cm⁻¹": 56, "highest_vibration_at_Γ_without_the_longitudinal_shift_in_cm⁻¹": 750}, "notes_on_the_results": {"notes": ["Optical vibrations at Γ in cm⁻¹, each with the element that has the largest share of its kinetic energy: 56 (99% Bi), 74 (44% Bi), 118 (46% Sb), 134 (56% O), 137 (99% Bi), 153 (44% O), 153 (53% Bi), 190 (67% O), 203 (81% Sb), 212 (99% O), 237 (99% O), 244 (80% O), 251 (80% O), 265 (79% Sb), 274 (74% Sb), 312 (99% O), 318 (89% O), 370 (90% O), 388 (99% O), 395 (82% O), 404 (100% O), 418 (57% O), 441 (100% O), 462 (100% O), 506 (93% O), 569 (100% O), 600 (100% O), 613 (94% O), 626 (93% O), 655 (94% O), 692 (95% O), 716 (100% O), 750 (100% O). In a polar crystal these are the transverse frequencies.", "Each element's frequency in cm⁻¹, if one of its atoms moved in every primitive cell, all in step, with the other atoms held, as a root mean square over sites and directions: Bi 121, Sb 264 and O 462. The root mean square of all the frequencies at Γ, with the three acoustic ones as zero, is 396 cm⁻¹."]}, "run_times": {"this_calculation": ["VASP, MS2 forces in one displaced cell for Γ phonons, 22 runs (12 atoms, 60 k-points): 94 s to 3.9 min each on 16 vCPUs, summing to 54 min."]}}